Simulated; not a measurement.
{"formula": "Ba3Bi2O", "space_group": "Cmcm", "property": "band gap", "method": {"name": "HSE06, without phonons or spin–orbit coupling, but for the values that name the coupling", "program": "dft", "known_error": "In our tests HSE06 closed several narrow gaps, of up to 0.3 eV, and an optical one of 0.75 eV. A zero can also be false where the real crystal has a lower symmetry."}, "notes": ["The calculation keeps the crystal's symmetry, so it could miss a gap that needs orbitals or charges to order, or atoms to pair."], "values": {"band_gap_eV": 0.0, "band_gap_with_spin_orbit_eV": 0.0}, "structure": {"cell": {"a": 4.038, "b": 27.169, "c": 7.676}, "sites": [["Ba", "4c", 0, 0.2044, 0.25], ["Ba", "8f", 0, 0.408, 0.0047], ["Bi", "4c", 0, 0.0025, 0.25], ["Bi", "4c", 0, 0.819, 0.25], ["O", "4c", 0, 0.6461, 0.25]], "relaxed_in": "r²SCAN+rVV10", "starting_structure": "a calculated one from the Alexandria database"}, "ground_state": {"method": "r²SCAN+rVV10", "program": "dft", "energy_above_hull_meV_per_atom": 58, "band_gap_eV": 0.0, "band_gap_with_spin_orbit_eV": 0.0, "magnetic_order": "none"}, "notes_on_the_results": {"notes": ["When HSE06 is made self-consistent with spin–orbit coupling, there is still no gap.", "The remaining notes are on the crystal's structure and ground state.", "Another structure of this formula, one built by analogy with a form of Ba₃Sb₂O, in space group Pbam, lies 30 meV per atom below the crystal."]}, "run_times": {"this_property": ["HSE06 single point with band energies (12 atoms, 80 k-points, bands at 7 k-points): 7.8 min on 32 vCPUs (AMD EPYC).", "r²SCAN+SOC single point with band energies (12 atoms, 80 k-points, with a search for the band edges over many further k-points): 40 s on 16 vCPUs (AMD EPYC).", "HSE06+SOC single point with band energies (12 atoms, 80 k-points, bands at 3 k-points): 5.0 h on 16 vCPUs (AMD EPYC).", "r²SCAN single point (12 atoms, 36 k-points): 15 s on 4 vCPUs (AMD EPYC).", "r²SCAN single point (12 atoms, 288 k-points): 15 s on 16 vCPUs (AMD EPYC).", "r²SCAN single point with band energies (12 atoms, 120 k-points, bands at 123 k-points): 24 s on 16 vCPUs (AMD EPYC).", "Together these used 84 vCPU-hours."]}}